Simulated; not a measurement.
{"formula": "CaSn(BO3)2", "space_group": "R-3", "property": "point defect", "of": {"defect": "N on O's site"}, "method": {"name": "DD-RSH-CAM supercell at one k-point, with the atoms held where r²SCAN left them after a search in PBEsol, and corrected for its size", "program": "VASP 6.6.1, with our DFT code for the band gap and the permittivities, and pydefect 0.10.1 for the correction", "known_error": "Four deep acceptors' levels were 0.4 to 1.2 eV deeper than measured."}, "notes": ["Charges from +3 to −1 were calculated, in a supercell of 80 atoms whose images lie 9.7 Å apart. There, at one mean-value k-point, away from Γ, VASP relaxed 16 defect structures with PBEsol, and then, with r²SCAN, the best at each charge that the defect held. A relaxation stops, often at its first step in the second functional, once it is predicted to gain under 4 meV more in the first or 8 meV in the second, and that gain is counted. One that runs out of steps may have up to 50 meV left. The size correction (after Kumagai and Oba) uses a static permittivity of 7.6 to 9.0 by axis.", "Only the nearest neighbours are listed, so longer bonds may be left out.", "The remaining notes are on the crystal's structure and ground state.", "The gap in r²SCAN is typically 20 to 30% too narrow, by our tests."], "caution": "Some of these results are doubtful; see the notes after them.", "values": {"host_band_gap_eV": 7.99, "stable_charges": [3, 2, 1, 0, -1], "transition_levels": [{"charges": "+3/+2", "above_valence_band_eV": 0.84, "below_conduction_band_eV": 7.15}, {"charges": "+2/+1", "above_valence_band_eV": 2.62, "below_conduction_band_eV": 5.37}, {"charges": "+1/0", "above_valence_band_eV": 3.04, "below_conduction_band_eV": 4.95}, {"charges": "0/-1", "above_valence_band_eV": 4.84, "below_conduction_band_eV": 3.14}]}, "structure": {"cell": {"a": 4.868, "c": 16.104}, "sites": [["Ca", "3a", 0, 0, 0], ["Sn", "3b", 0, 0, 0.5], ["B", "6c", 0, 0, 0.2396], ["O", "18f", 0.0292, 0.7331, 0.2419]], "relaxed_in": "r²SCAN", "starting_structure": "a measured one from the Crystallography Open Database"}, "ground_state": {"method": "r²SCAN", "program": "our DFT code", "energy_above_hull_meV_per_atom": 0, "magnetic_order": "none"}, "notes_on_the_results": {"notes": ["VASP then ran DD-RSH-CAM on five of the defect's structures and on the perfect cell, with the atoms held. Those are the states that were stable in r²SCAN or might become so, and the hybrid hasn't tested any other charge. The valence-band top is the perfect cell's highest level, moved by r²SCAN's step from its k-point to the true top, and the gap of 8.0 eV is DD-RSH-CAM's by our DFT code. These values leave out spin–orbit coupling, which hardly changes the ground state's gap. DD-RSH-CAM's share of exact exchange falls from 100% at short range to 32% at long range, which is the inverse of the crystal's electronic permittivity, and is half way between at 0.3 Å.", "As the Fermi level rises through the gap, the defect's charge goes from +3 to +2, then +1, then 0, then −1. (+3/+2) lies 0.84 eV above the valence-band top and 7.15 eV below the conduction-band bottom. (+2/+1) lies 2.62 eV above the valence-band top and 5.37 eV below the conduction-band bottom. (+1/0) lies 3.04 eV above the valence-band top and 4.95 eV below the conduction-band bottom. (0/−1) lies 4.84 eV above the valence-band top and 3.14 eV below the conduction-band bottom.", "Counting from the valence-band top, the study from r²SCAN's energies, in HSE06's gap of 5.9 eV, has (+2/+1) at 1.11 eV; (+1/0) at 1.53 eV; (0/−1) at 3.18 eV. That puts (+2/+1) 4.77 eV, (+1/0) 4.35 eV and (0/−1) 2.70 eV below HSE06's conduction-band bottom.", "At a charge of −1, it has 1 B at 1.39 Å and 1 Sn at 1.99 Å, where O had 1 B at 1.38 Å and 1 Sn at 2.06 Å. At a charge of 0, with one unpaired electron and 82% of the atoms' spin on one N, it has 1 B at 1.44 Å and 1 Sn at 2.10 Å, where O had 1 B at 1.38 Å and 1 Sn at 2.06 Å. At a charge of +1, it has 1 B at 1.46 Å, 1 O at 1.51 Å and 1 Sn at 2.14 Å, where O had 1 B at 1.38 Å and 1 Sn at 2.06 Å, and lies 0.7 Å off the site, and one O atom has moved 0.9 Å towards the defect's site. At a charge of +2, with one unpaired electron and 67% of the atoms' spin on one N, it has 1 O at 1.37 Å, 1 B at 1.52 Å and 1 Sn at 2.24 Å, where O had 1 B at 1.38 Å and 1 Sn at 2.06 Å, and lies 0.9 Å off the site, and one O atom has moved 0.8 Å towards the defect's site. At a charge of +3, it has 1 O at 1.35 Å and 1 B at 1.61 Å, where O had 1 B at 1.38 Å and 1 Sn at 2.06 Å (of which 1 Sn is now 2.35 Å away), and lies 1.4 Å off the site, and one B atom has moved 0.9 Å away from the defect's site.", "At a charge of +3, DD-RSH-CAM leaves a force of 1.9 eV/Å, net of any in the perfect cell, on an atom, so that state might gain up to some tenths of an eV by relaxing.", "In the study in r²SCAN, the last hole at a charge of +3 is bound hardly more deeply, if at all, than one that traps itself in the perfect crystal, which gains 0.75 eV with its self-interaction avoided. So it may belong or pass to the host, and that charge may not be stable. In our tests on nine oxides of Zn, Cd or main-group metals, DD-RSH-CAM's gap was always wider than the measured one, by 0.7 eV on average. So this gap may be too wide, and levels may lie nearer one edge or both than is given."]}, "run_times": {"this_property": ["Our DFT code, r²SCAN DFPT permittivity and Born charges with their ground state (10 atoms, 98 k-points, further k-points of its own for the field's response): 7 s on 16 vCPUs (AMD EPYC).", "Our DFT code, RPA@r²SCAN dielectric matrix at one q-point with its ground state (10 atoms, 4 k-points, 989 empty bands, 150 eV screening cutoff): 7 s on 16 vCPUs (AMD EPYC).", "Our DFT code, DD-RSH-CAM single point (10 atoms, 4×4×4 k-mesh): 12 s on 16 vCPUs (AMD EPYC).", "Our DFT code, r²SCAN single point (10 atoms, 98 k-points): 6 s on 4 vCPUs (AMD EPYC).", "Our DFT code, HSE06 single point (10 atoms, 4×4×4 k-mesh): 11 s on 16 vCPUs (AMD EPYC).", "Our DFT code, r²SCAN single point with band energies (10 atoms, 196 k-points, bands at 4 k-points): 8 s on 4 vCPUs (AMD EPYC).", "Our DFT code, r²SCAN DFPT Γ-point phonons, permittivity and Born charges with their ground state (10 atoms, 98 k-points, further k-points of its own for the field's response): 12 s on 16 vCPUs (AMD EPYC).", "pydefect, finite-size charge corrections, 22 runs: 2 to 3 s each on 4 vCPUs, summing to 52 s.", "Its runs, timed or not, include those on the perfect crystal, and the semilocal search for the defect's structures."]}}